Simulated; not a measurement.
{"material": "amorphous Hf₀.₉B₀.₁O₁.₉₅ on GaN", "family": "amorphous insulators on GaN and silicon carbide", "design": {"channel": "GaN", "host": "Hf", "guest": "B", "share": 0.1, "nitrogen": 0}, "what": "one periodic stack of amorphous Hf₀.₉B₀.₁O₁.₉₅ and GaN(0001), with two interfaces", "formula": "Ga120Hf33B4H18N120O81", "method": "Quenched from the melt with the learned potential PET-MAD, and partly relaxed in r²SCAN with the channel's inner planes held. The barriers use this stack's line-up, HSE06 edges for the channel, and dielectric-dependent PBE0 edges for the vibrating glass. The channel is two mirrored halves, whose backs are capped with hydrogen and face each other across a gap.", "check_against_measurements": {"summary": "Barriers for holes were compared with 18 photoemission values from three groups, mostly of simple oxides on GaN. A change of insulator within one group's values was 0.63 eV off, against 1.03 eV for predicting no change, but among the metal oxides alone it was hardly better than predicting no change. Barriers for electrons failed the same check (1.6 eV off, no better than no change), and oxynitrides, the interface's own dipole and the other properties are unchecked.", "properties": {"barrier for holes": {"bar": "missed, with an error in a change of 0.63 eV, where 0.5 was allowed and predicting no change gives 1.03", "least_change_taken_as_resolved": "0.65 eV"}}, "failed": {"barrier for electrons": "an error in a change of 1.63 eV, against a bar of 0.50 and 1.60 for predicting no change"}}, "known_limit": "Against 12 measured cases on GaN and SiC, ten of this method's conduction edges were within about 0.8 eV, as often high as low. MgO's was about 3 eV too low, and that of an oxide of Al and Ti 1.5 eV too high. So a change in the barrier for electrons between insulators was no better than predicting none.", "caveats": ["By our own rule, a cell is partly crystallised if its cations' strongest Bragg peak is over half a perfect crystal's. Glassy ones have 0.15 to 0.4 of it, and some lie between.", "The hybrid's gaps of these glasses can miss those of real films by about 2 eV either way. Silica's is 9.9 eV against a measured 8.9 (Afanas'ev and Stesmans, 2000), and MgO's barriers on GaN are 2.3 eV for holes and 0.1 for electrons, against a measured 1.2 and 2.8 (Supardan and colleagues, 2019)."], "against_photoemission": "This very pair wasn't compared. In the check's HfO₂ on GaN, the barrier for holes is 0.31 eV above the median of 2 series of measurements (whose values span 1.3 eV). This design may miss by another amount.", "quench_ps": 13.8, "partly_crystallised": false, "strongest_bragg_peak_of_the_cations": 0.258, "barriers_ev": {"electrons": 2.331, "holes": 0.79}, "r2scan_gap_at_one_k_point_ev": 2.21, "largest_force_left_ev_angstrom": 0.094, "structure_from_learned_potential": {"lattice_angstrom": [[9.567, 5.524, 0.0], [-9.567, 5.524, 0.0], [0.0, 0.0, 44.837]], "sites_fractional": [["Ga", 0.0004, 0.4984, 0.625], ["Ga", 0.1667, 0.8311, 0.6265], ["Ga", 0.0005, 0.9946, 0.6256], ["Ga", 0.1628, 0.3281, 0.6252], ["Ga", 0.3338, 0.67, 0.6256], ["Ga", 0.3373, 0.1704, 0.6277], ["Ga", 0.4949, 0.4998, 0.6231], ["Ga", 0.6653, 0.8337, 0.6264], ["Ga", 0.4988, 0.9977, 0.6279], ["Ga", 0.6669, 0.3329, 0.6284], ["Ga", 0.8309, 0.6677, 0.6252], ["Ga", 0.8351, 0.1652, 0.6264], ["N", 0.165, 0.6663, 0.6111], ["N", 0.3338, 0.0006, 0.6132], ["N", 0.168, 0.1637, 0.6122], ["N", 0.3256, 0.4983, 0.6109], ["N", 0.5004, 0.8345, 0.6115], ["N", 0.5034, 0.3349, 0.6118], ["N", 0.6659, 0.6685, 0.6108], ["N", 0.8346, 0.9983, 0.612], ["N", 0.6664, 0.1657, 0.6134], ["N", 0.8317, 0.4995, 0.6129], ["N", 0.0007, 0.8303, 0.6115], ["N", 0.9974, 0.3299, 0.6109], ["Ga", 0.1665, 0.6668, 0.5678], ["Ga", 0.3337, 0.0002, 0.5688], ["Ga", 0.1674, 0.1663, 0.5682], ["Ga", 0.3317, 0.4999, 0.5675], ["Ga", 0.5002, 0.8337, 0.568], ["Ga", 0.5008, 0.333, 0.5681], ["Ga", 0.667, 0.6676, 0.5676], ["Ga", 0.8334, 0.9997, 0.5682], ["Ga", 0.6665, 0.1665, 0.5689], ["Ga", 0.8326, 0.4995, 0.5684], ["Ga", 0.0005, 0.833, 0.5678], ["Ga", 0.9995, 0.3326, 0.5676], ["N", 0.0, 0.5, 0.5536], ["N", 0.1667, 0.8333, 0.5536], ["N", 0.0, 0.0, 0.5536], ["N", 0.1667, 0.3333, 0.5536], ["N", 0.3333, 0.6667, 0.5536], ["N", 0.3333, 0.1667, 0.5536], ["N", 0.5, 0.5, 0.5536], ["N", 0.6667, 0.8333, 0.5536], ["N", 0.5, 0.0, 0.5536], ["N", 0.6667, 0.3333, 0.5536], ["N", 0.8333, 0.6667, 0.5536], ["N", 0.8333, 0.1667, 0.5536], ["Ga", 0.0, 0.5, 0.5099], ["Ga", 0.1667, 0.8333, 0.5099], ["Ga", 0.0, 0.0, 0.5099], ["Ga", 0.1667, 0.3333, 0.5099], ["Ga", 0.3333, 0.6667, 0.5099], ["Ga", 0.3333, 0.1667, 0.5099], ["Ga", 0.5, 0.5, 0.5099], ["Ga", 0.6667, 0.8333, 0.5099], ["Ga", 0.5, 0.0, 0.5099], ["Ga", 0.6667, 0.3333, 0.5099], ["Ga", 0.8333, 0.6667, 0.5099], ["Ga", 0.8333, 0.1667, 0.5099], ["N", 0.1667, 0.6667, 0.4956], ["N", 0.3333, 1.0, 0.4956], ["N", 0.1667, 0.1667, 0.4956], ["N", 0.3333, 0.5, 0.4956], ["N", 0.5, 0.8333, 0.4956], ["N", 0.5, 0.3333, 0.4956], ["N", 0.6667, 0.6667, 0.4956], ["N", 0.8333, 1.0, 0.4956], ["N", 0.6667, 0.1667, 0.4956], ["N", 0.8333, 0.5, 0.4956], ["N", 0.0, 0.8333, 0.4956], ["N", 1.0, 0.3333, 0.4956], ["Ga", 0.1667, 0.6667, 0.452], ["Ga", 0.3333, 1.0, 0.452], ["Ga", 0.1667, 0.1667, 0.452], ["Ga", 0.3333, 0.5, 0.452], ["Ga", 0.5, 0.8333, 0.452], ["Ga", 0.5, 0.3333, 0.452], ["Ga", 0.6667, 0.6667, 0.452], ["Ga", 0.8333, 1.0, 0.452], ["Ga", 0.6667, 0.1667, 0.452], ["Ga", 0.8333, 0.5, 0.452], ["Ga", 0.0, 0.8333, 0.452], ["Ga", 1.0, 0.3333, 0.452], ["N", 0.0, 0.5, 0.4377], ["N", 0.1667, 0.8333, 0.4377], ["N", 0.0, 0.0, 0.4377], ["N", 0.1667, 0.3333, 0.4377], ["N", 0.3333, 0.6667, 0.4377], ["N", 0.3333, 0.1667, 0.4377], ["N", 0.5, 0.5, 0.4377], ["N", 0.6667, 0.8333, 0.4377], ["N", 0.5, 0.0, 0.4377], ["N", 0.6667, 0.3333, 0.4377], ["N", 0.8333, 0.6667, 0.4377], ["N", 0.8333, 0.1667, 0.4377], ["Ga", 0.0, 0.5, 0.3941], ["Ga", 0.1667, 0.8333, 0.3941], ["Ga", 0.0, 0.0, 0.3941], ["Ga", 0.1667, 0.3333, 0.3941], ["Ga", 0.3333, 0.6667, 0.3941], ["Ga", 0.3333, 0.1667, 0.3941], ["Ga", 0.5, 0.5, 0.3941], ["Ga", 0.6667, 0.8333, 0.3941], ["Ga", 0.5, 0.0, 0.3941], ["Ga", 0.6667, 0.3333, 0.3941], ["Ga", 0.8333, 0.6667, 0.3941], ["Ga", 0.8333, 0.1667, 0.3941], ["N", 0.1667, 0.6667, 0.3798], ["N", 0.3333, 1.0, 0.3798], ["N", 0.1667, 0.1667, 0.3798], ["N", 0.3333, 0.5, 0.3798], ["N", 0.5, 0.8333, 0.3798], ["N", 0.5, 0.3333, 0.3798], ["N", 0.6667, 0.6667, 0.3798], ["N", 0.8333, 1.0, 0.3798], ["N", 0.6667, 0.1667, 0.3798], ["N", 0.8333, 0.5, 0.3798], ["N", 0.0, 0.8333, 0.3798], ["N", 1.0, 0.3333, 0.3798], ["H", 0.3333, 1.0, 0.357], ["H", 0.1667, 0.1667, 0.357], ["H", 0.3333, 0.5, 0.357], ["H", 0.5, 0.8333, 0.357], ["H", 0.6667, 0.6667, 0.357], ["H", 0.6667, 0.1667, 0.357], ["H", 0.8333, 0.5, 0.357], ["H", 0.0, 0.8333, 0.357], ["H", 1.0, 0.3333, 0.357], ["Ga", 0.0012, 0.5012, 0.0004], ["Ga", 0.162, 0.8332, 0.0008], ["Ga", 0.9958, 0.9957, 0.0004], ["Ga", 0.1632, 0.3308, 0.0074], ["Ga", 0.3325, 0.6674, 0.9977], ["Ga", 0.3309, 0.1655, 0.9998], ["Ga", 0.4999, 0.4979, 0.9984], ["Ga", 0.6587, 0.8281, 0.9984], ["Ga", 0.4945, 0.9976, 0.0003], ["Ga", 0.6703, 0.3309, 0.0002], ["Ga", 0.8294, 0.6649, 0.9995], ["Ga", 0.8305, 0.1642, 0.9997], ["N", 0.1681, 0.6674, 0.0139], ["N", 0.3281, 0.0001, 0.015], ["N", 0.1622, 0.1633, 0.015], ["N", 0.3325, 0.4992, 0.0128], ["N", 0.4968, 0.8307, 0.0142], ["N", 0.5012, 0.3324, 0.0132], ["N", 0.6625, 0.665, 0.0138], ["N", 0.8275, 0.9961, 0.0134], ["N", 0.6646, 0.1631, 0.0141], ["N", 0.8338, 0.5003, 0.0145], ["N", 0.9952, 0.8305, 0.0148], ["N", 0.996, 0.3298, 0.0153], ["Ga", 0.1675, 0.6671, 0.0575], ["Ga", 0.3327, 0.9999, 0.058], ["Ga", 0.1662, 0.1644, 0.0588], ["Ga", 0.3356, 0.5024, 0.058], ["Ga", 0.5001, 0.8331, 0.0575], ["Ga", 0.5005, 0.3335, 0.0573], ["Ga", 0.6667, 0.6671, 0.0574], ["Ga", 0.832, 0.9991, 0.0574], ["Ga", 0.6662, 0.166, 0.0578], ["Ga", 0.8334, 0.5005, 0.0578], ["Ga", 0.9993, 0.8325, 0.058], ["Ga", 0.9978, 0.3327, 0.059], ["N", 0.0, 0.5, 0.0722], ["N", 0.1667, 0.8333, 0.0722], ["N", 0.0, 0.0, 0.0722], ["N", 0.1667, 0.3333, 0.0722], ["N", 0.3333, 0.6667, 0.0722], ["N", 0.3333, 0.1667, 0.0722], ["N", 0.5, 0.5, 0.0722], ["N", 0.6667, 0.8333, 0.0722], ["N", 0.5, 0.0, 0.0722], ["N", 0.6667, 0.3333, 0.0722], ["N", 0.8333, 0.6667, 0.0722], ["N", 0.8333, 0.1667, 0.0722], ["Ga", 0.0, 0.5, 0.1158], ["Ga", 0.1667, 0.8333, 0.1158], ["Ga", 0.0, 0.0, 0.1158], ["Ga", 0.1667, 0.3333, 0.1158], ["Ga", 0.3333, 0.6667, 0.1158], ["Ga", 0.3333, 0.1667, 0.1158], ["Ga", 0.5, 0.5, 0.1158], ["Ga", 0.6667, 0.8333, 0.1158], ["Ga", 0.5, 0.0, 0.1158], ["Ga", 0.6667, 0.3333, 0.1158], ["Ga", 0.8333, 0.6667, 0.1158], ["Ga", 0.8333, 0.1667, 0.1158], ["N", 0.1667, 0.6667, 0.1301], ["N", 0.3333, 1.0, 0.1301], ["N", 0.1667, 0.1667, 0.1301], ["N", 0.3333, 0.5, 0.1301], ["N", 0.5, 0.8333, 0.1301], ["N", 0.5, 0.3333, 0.1301], ["N", 0.6667, 0.6667, 0.1301], ["N", 0.8333, 1.0, 0.1301], ["N", 0.6667, 0.1667, 0.1301], ["N", 0.8333, 0.5, 0.1301], ["N", 0.0, 0.8333, 0.1301], ["N", 1.0, 0.3333, 0.1301], ["Ga", 0.1667, 0.6667, 0.1738], ["Ga", 0.3333, 1.0, 0.1738], ["Ga", 0.1667, 0.1667, 0.1738], ["Ga", 0.3333, 0.5, 0.1738], ["Ga", 0.5, 0.8333, 0.1738], ["Ga", 0.5, 0.3333, 0.1738], ["Ga", 0.6667, 0.6667, 0.1738], ["Ga", 0.8333, 1.0, 0.1738], ["Ga", 0.6667, 0.1667, 0.1738], ["Ga", 0.8333, 0.5, 0.1738], ["Ga", 0.0, 0.8333, 0.1738], ["Ga", 1.0, 0.3333, 0.1738], ["N", 0.0, 0.5, 0.1881], ["N", 0.1667, 0.8333, 0.1881], ["N", 0.0, 0.0, 0.1881], ["N", 0.1667, 0.3333, 0.1881], ["N", 0.3333, 0.6667, 0.1881], ["N", 0.3333, 0.1667, 0.1881], ["N", 0.5, 0.5, 0.1881], ["N", 0.6667, 0.8333, 0.1881], ["N", 0.5, 0.0, 0.1881], ["N", 0.6667, 0.3333, 0.1881], ["N", 0.8333, 0.6667, 0.1881], ["N", 0.8333, 0.1667, 0.1881], ["Ga", 0.0, 0.5, 0.2317], ["Ga", 0.1667, 0.8333, 0.2317], ["Ga", 0.0, 0.0, 0.2317], ["Ga", 0.1667, 0.3333, 0.2317], ["Ga", 0.3333, 0.6667, 0.2317], ["Ga", 0.3333, 0.1667, 0.2317], ["Ga", 0.5, 0.5, 0.2317], ["Ga", 0.6667, 0.8333, 0.2317], ["Ga", 0.5, 0.0, 0.2317], ["Ga", 0.6667, 0.3333, 0.2317], ["Ga", 0.8333, 0.6667, 0.2317], ["Ga", 0.8333, 0.1667, 0.2317], ["N", 0.1667, 0.6667, 0.246], ["N", 0.3333, 1.0, 0.246], ["N", 0.1667, 0.1667, 0.246], ["N", 0.3333, 0.5, 0.246], ["N", 0.5, 0.8333, 0.246], ["N", 0.5, 0.3333, 0.246], ["N", 0.6667, 0.6667, 0.246], ["N", 0.8333, 1.0, 0.246], ["N", 0.6667, 0.1667, 0.246], ["N", 0.8333, 0.5, 0.246], ["N", 0.0, 0.8333, 0.246], ["N", 1.0, 0.3333, 0.246], ["H", 0.3333, 1.0, 0.2687], ["H", 0.1667, 0.1667, 0.2687], ["H", 0.3333, 0.5, 0.2687], ["H", 0.5, 0.8333, 0.2687], ["H", 0.6667, 0.6667, 0.2687], ["H", 0.6667, 0.1667, 0.2687], ["H", 0.8333, 0.5, 0.2687], ["H", 0.0, 0.8333, 0.2687], ["H", 1.0, 0.3333, 0.2687], ["Hf", 0.1857, 0.8704, 0.8703], ["Hf", 0.6682, 0.0021, 0.6948], ["O", 0.5154, 0.5087, 0.957], ["Hf", 0.9942, 0.7884, 0.6971], ["O", 0.2179, 0.6616, 0.7187], ["O", 0.2166, 0.6205, 0.7996], ["O", 0.9193, 0.5913, 0.7086], ["O", 0.8336, 0.8857, 0.849], ["O", 0.0048, 0.4753, 0.6658], ["Hf", 0.7528, 0.6984, 0.8714], ["O", 0.7267, 0.0306, 0.8279], ["O", 0.299, 0.4706, 0.7176], ["O", 0.8587, 0.8573, 0.9091], ["O", 0.3715, 0.2056, 0.6677], ["O", 0.4488, 0.7382, 0.8214], ["O", 0.6593, 0.8357, 0.6683], ["Hf", 0.9803, 0.7695, 0.9281], ["O", 0.8396, 0.1481, 0.6683], ["O", 0.4849, 0.5296, 0.6624], ["O", 0.2465, 0.3895, 0.7716], ["B", 0.3128, 0.6331, 0.8216], ["O", 0.0076, 0.1997, 0.8489], ["O", 0.0973, 0.6859, 0.8456], ["Hf", 0.6492, 0.4623, 0.9336], ["Hf", 0.8731, 0.3441, 0.9336], ["O", 0.4041, 0.6605, 0.7586], ["O", 0.0079, 0.3764, 0.7866], ["O", 0.3618, 0.0112, 0.905], ["O", 0.6634, 0.1902, 0.8383], ["O", 0.7381, 0.2665, 0.8948], ["Hf", 0.6648, 0.4656, 0.8171], ["O", 0.6079, 0.5017, 0.7753], ["Hf", 0.2964, 0.1532, 0.9187], ["O", 0.1617, 0.8262, 0.6684], ["O", 0.6078, 0.7883, 0.8854], ["Hf", 0.638, 0.6496, 0.6868], ["O", 0.6504, 0.8298, 0.9559], ["O", 0.6276, 0.591, 0.9059], ["O", 0.4972, 0.8573, 0.7224], ["O", 0.5756, 0.6921, 0.7265], ["O", 0.0193, 0.5895, 0.7632], ["Hf", 0.8544, 0.3848, 0.6989], ["O", 0.2434, 0.2738, 0.8263], ["O", 0.8771, 0.0975, 0.8988], ["O", 0.3046, 0.1817, 0.9605], ["O", 0.0218, 0.3843, 0.7207], ["Hf", 0.9959, 0.5459, 0.808], ["O", 0.4273, 0.7972, 0.9047], ["B", 0.5487, 0.8719, 0.8879], ["O", 0.7805, 0.3904, 0.7945], ["Hf", 0.9978, 0.024, 0.8754], ["O", 0.8187, 0.6563, 0.9584], ["O", 0.4088, 0.0645, 0.7178], ["O", 0.5861, 0.4757, 0.7126], ["O", 0.1436, 0.8217, 0.9593], ["Hf", 0.5338, 0.1606, 0.8751], ["O", 0.8298, 0.9934, 0.7156], ["O", 0.2591, 0.533, 0.8439], ["Hf", 0.3099, 0.1373, 0.8236], ["Hf", 0.3172, 0.8358, 0.936], ["Hf", 0.1806, 0.3852, 0.8743], ["O", 0.5021, 0.2886, 0.9074], ["O", 0.7349, 0.1747, 0.72], ["Hf", 0.094, 0.2443, 0.7966], ["O", 0.1835, 0.2137, 0.8927], ["O", 0.7709, 0.5199, 0.8579], ["O", 0.1411, 0.3118, 0.667], ["O", 0.8786, 0.7743, 0.7353], ["O", 0.8215, 0.6918, 0.6668], ["O", 0.6405, 0.1078, 0.7872], ["O", 0.0891, 0.0788, 0.7245], ["O", 0.7388, 0.8427, 0.7811], ["O", 0.0107, 0.4718, 0.9612], ["O", 0.0894, 0.0653, 0.7812], ["Hf", 0.8278, 0.1951, 0.8637], ["O", 0.7011, 0.338, 0.9589], ["Hf", 0.501, 0.2623, 0.6999], ["O", 0.1646, 0.8726, 0.725], ["O", 0.3384, 0.0804, 0.7847], ["Hf", 0.3181, 0.8551, 0.6993], ["Hf", 0.0086, 0.1325, 0.6911], ["O", 0.6789, 0.3286, 0.6712], ["Hf", 0.4454, 0.4753, 0.7462], ["O", 0.5005, 0.2889, 0.84], ["B", 0.6655, 0.1034, 0.8162], ["Hf", 0.9036, 0.9642, 0.7558], ["Hf", 0.8022, 0.2539, 0.7646], ["Hf", 0.6567, 0.8178, 0.8196], ["O", 0.9322, 0.4031, 0.8448], ["O", 0.6009, 0.0072, 0.8806], ["O", 0.0196, 0.3981, 0.8972], ["Hf", 0.955, 0.5466, 0.8763], ["O", 0.1189, 0.9661, 0.9061], ["O", 0.0077, 0.9838, 0.6674], ["O", 0.3168, 0.6844, 0.6663], ["O", 0.8583, 0.5283, 0.9176], ["O", 0.9532, 0.7419, 0.8806], ["O", 0.7521, 0.3838, 0.7381], ["B", 0.4899, 0.7415, 0.7364], ["Hf", 0.8308, 0.5805, 0.7555], ["O", 0.3793, 0.2703, 0.7354], ["O", 0.4993, 0.9834, 0.6697], ["Hf", 0.1798, 0.5318, 0.7558], ["O", 0.6344, 0.6295, 0.8335], ["O", 0.3278, 0.4943, 0.9043], ["Hf", 0.4837, 0.6483, 0.9235], ["O", 0.4557, 0.9818, 0.9611], ["O", 0.3495, 0.6816, 0.9563], ["O", 0.3673, 0.0125, 0.8492], ["O", 0.8703, 0.6372, 0.8006], ["O", 0.1373, 0.7273, 0.9066], ["Hf", 0.1901, 0.5049, 0.688], ["O", 0.9775, 0.9804, 0.9596], ["Hf", 0.8255, 0.9823, 0.9374], ["O", 0.9012, 0.1355, 0.7702], ["O", 0.8398, 0.1654, 0.9574], ["O", 0.1289, 0.9948, 0.8474], ["Hf", 0.2533, 0.0674, 0.7458]]}, "structure_after_r2scan": {"lattice_angstrom": [[9.567, 5.524, 0.0], [-9.567, 5.524, 0.0], [0.0, 0.0, 44.837]], "sites_fractional": [["Ga", 0.003, 0.5006, 0.625], ["Ga", 0.1698, 0.8337, 0.6265], ["Ga", 0.0029, 0.997, 0.625], ["Ga", 0.1657, 0.331, 0.6253], ["Ga", 0.3365, 0.6723, 0.6254], ["Ga", 0.3396, 0.173, 0.6275], ["Ga", 0.4994, 0.5024, 0.6231], ["Ga", 0.6678, 0.8362, 0.6263], ["Ga", 0.5018, 0.0003, 0.6277], ["Ga", 0.67, 0.3354, 0.6285], ["Ga", 0.8341, 0.6708, 0.6254], ["Ga", 0.8376, 0.1669, 0.6258], ["N", 0.1674, 0.6686, 0.611], ["N", 0.3365, 0.0031, 0.6131], ["N", 0.1704, 0.1666, 0.6119], ["N", 0.3295, 0.5006, 0.6111], ["N", 0.503, 0.8369, 0.6113], ["N", 0.5065, 0.337, 0.6116], ["N", 0.6694, 0.6715, 0.6106], ["N", 0.8367, 0.9998, 0.6115], ["N", 0.6691, 0.1683, 0.6132], ["N", 0.8344, 0.502, 0.6129], ["N", 0.0038, 0.8325, 0.6113], ["N", 0.0004, 0.3324, 0.6107], ["Ga", 0.1667, 0.6671, 0.5679], ["Ga", 0.334, 0.0005, 0.5689], ["Ga", 0.1677, 0.1669, 0.5682], ["Ga", 0.3321, 0.5002, 0.5678], ["Ga", 0.5006, 0.8341, 0.5681], ["Ga", 0.5013, 0.3334, 0.5682], ["Ga", 0.6675, 0.6681, 0.5676], ["Ga", 0.8335, 0.9998, 0.5681], ["Ga", 0.6667, 0.1669, 0.5689], ["Ga", 0.8329, 0.4999, 0.5686], ["Ga", 0.0008, 0.8331, 0.5679], ["Ga", 1.0, 0.333, 0.5677], ["N", 0.0, 0.5, 0.5536], ["N", 0.1667, 0.8333, 0.5536], ["N", 0.0, 0.0, 0.5536], ["N", 0.1667, 0.3333, 0.5536], ["N", 0.3333, 0.6667, 0.5536], ["N", 0.3333, 0.1667, 0.5536], ["N", 0.5, 0.5, 0.5536], ["N", 0.6667, 0.8333, 0.5536], ["N", 0.5, 0.0, 0.5536], ["N", 0.6667, 0.3333, 0.5536], ["N", 0.8333, 0.6667, 0.5536], ["N", 0.8333, 0.1667, 0.5536], ["Ga", 0.0, 0.5, 0.5099], ["Ga", 0.1667, 0.8333, 0.5099], ["Ga", 0.0, 0.0, 0.5099], ["Ga", 0.1667, 0.3333, 0.5099], ["Ga", 0.3333, 0.6667, 0.5099], ["Ga", 0.3333, 0.1667, 0.5099], ["Ga", 0.5, 0.5, 0.5099], ["Ga", 0.6667, 0.8333, 0.5099], ["Ga", 0.5, 0.0, 0.5099], ["Ga", 0.6667, 0.3333, 0.5099], ["Ga", 0.8333, 0.6667, 0.5099], ["Ga", 0.8333, 0.1667, 0.5099], ["N", 0.1667, 0.6667, 0.4956], ["N", 0.3333, 1.0, 0.4956], ["N", 0.1667, 0.1667, 0.4956], ["N", 0.3333, 0.5, 0.4956], ["N", 0.5, 0.8333, 0.4956], ["N", 0.5, 0.3333, 0.4956], ["N", 0.6667, 0.6667, 0.4956], ["N", 0.8333, 1.0, 0.4956], ["N", 0.6667, 0.1667, 0.4956], ["N", 0.8333, 0.5, 0.4956], ["N", 0.0, 0.8333, 0.4956], ["N", 1.0, 0.3333, 0.4956], ["Ga", 0.1667, 0.6667, 0.452], ["Ga", 0.3333, 1.0, 0.452], ["Ga", 0.1667, 0.1667, 0.452], ["Ga", 0.3333, 0.5, 0.452], ["Ga", 0.5, 0.8333, 0.452], ["Ga", 0.5, 0.3333, 0.452], ["Ga", 0.6667, 0.6667, 0.452], ["Ga", 0.8333, 1.0, 0.452], ["Ga", 0.6667, 0.1667, 0.452], ["Ga", 0.8333, 0.5, 0.452], ["Ga", 0.0, 0.8333, 0.452], ["Ga", 1.0, 0.3333, 0.452], ["N", 0.0, 0.5, 0.4377], ["N", 0.1667, 0.8333, 0.4377], ["N", 0.0, 0.0, 0.4377], ["N", 0.1667, 0.3333, 0.4377], ["N", 0.3333, 0.6667, 0.4377], ["N", 0.3333, 0.1667, 0.4377], ["N", 0.5, 0.5, 0.4377], ["N", 0.6667, 0.8333, 0.4377], ["N", 0.5, 0.0, 0.4377], ["N", 0.6667, 0.3333, 0.4377], ["N", 0.8333, 0.6667, 0.4377], ["N", 0.8333, 0.1667, 0.4377], ["Ga", 0.0, 0.5, 0.3941], ["Ga", 0.1667, 0.8333, 0.3941], ["Ga", 0.0, 0.0, 0.3941], ["Ga", 0.1667, 0.3333, 0.3941], ["Ga", 0.3333, 0.6667, 0.3941], ["Ga", 0.3333, 0.1667, 0.3941], ["Ga", 0.5, 0.5, 0.3941], ["Ga", 0.6667, 0.8333, 0.3941], ["Ga", 0.5, 0.0, 0.3941], ["Ga", 0.6667, 0.3333, 0.3941], ["Ga", 0.8333, 0.6667, 0.3941], ["Ga", 0.8333, 0.1667, 0.3941], ["N", 0.1667, 0.6667, 0.3798], ["N", 0.3333, 1.0, 0.3798], ["N", 0.1667, 0.1667, 0.3798], ["N", 0.3333, 0.5, 0.3798], ["N", 0.5, 0.8333, 0.3798], ["N", 0.5, 0.3333, 0.3798], ["N", 0.6667, 0.6667, 0.3798], ["N", 0.8333, 1.0, 0.3798], ["N", 0.6667, 0.1667, 0.3798], ["N", 0.8333, 0.5, 0.3798], ["N", 0.0, 0.8333, 0.3798], ["N", 1.0, 0.3333, 0.3798], ["H", 0.3333, 1.0, 0.357], ["H", 0.1667, 0.1667, 0.357], ["H", 0.3333, 0.5, 0.357], ["H", 0.5, 0.8333, 0.357], ["H", 0.6667, 0.6667, 0.357], ["H", 0.6667, 0.1667, 0.357], ["H", 0.8333, 0.5, 0.357], ["H", 0.0, 0.8333, 0.357], ["H", 1.0, 0.3333, 0.357], ["Ga", 0.002, 0.502, 0.0001], ["Ga", 0.1632, 0.8347, 0.0006], ["Ga", 0.9966, 0.9967, 0.0], ["Ga", 0.1642, 0.3319, 0.0067], ["Ga", 0.3335, 0.6688, 0.9976], ["Ga", 0.3318, 0.1669, 0.9995], ["Ga", 0.5014, 0.4992, 0.9982], ["Ga", 0.66, 0.8294, 0.9983], ["Ga", 0.4956, 0.9988, 0.9999], ["Ga", 0.6714, 0.332, 0.9997], ["Ga", 0.8306, 0.6662, 0.9993], ["Ga", 0.8315, 0.1649, 0.9995], ["N", 0.169, 0.6686, 0.0139], ["N", 0.3294, 0.0015, 0.0148], ["N", 0.163, 0.1643, 0.0148], ["N", 0.3337, 0.5003, 0.0127], ["N", 0.498, 0.832, 0.0141], ["N", 0.5024, 0.3335, 0.0131], ["N", 0.6637, 0.6663, 0.0138], ["N", 0.8286, 0.9971, 0.0135], ["N", 0.6658, 0.1643, 0.014], ["N", 0.8347, 0.5013, 0.0144], ["N", 0.9963, 0.8317, 0.0147], ["N", 0.997, 0.3307, 0.0151], ["Ga", 0.1676, 0.6673, 0.0574], ["Ga", 0.3329, 0.0001, 0.0578], ["Ga", 0.1661, 0.1646, 0.0586], ["Ga", 0.3356, 0.5024, 0.0578], ["Ga", 0.5002, 0.8334, 0.0573], ["Ga", 0.5008, 0.3336, 0.0571], ["Ga", 0.6668, 0.6673, 0.0572], ["Ga", 0.832, 0.9991, 0.0572], ["Ga", 0.6662, 0.1662, 0.0576], ["Ga", 0.8334, 0.5006, 0.0576], ["Ga", 0.9993, 0.8326, 0.0579], ["Ga", 0.9979, 0.3328, 0.0587], ["N", 0.0, 0.5, 0.0722], ["N", 0.1667, 0.8333, 0.0722], ["N", 0.0, 0.0, 0.0722], ["N", 0.1667, 0.3333, 0.0722], ["N", 0.3333, 0.6667, 0.0722], ["N", 0.3333, 0.1667, 0.0722], ["N", 0.5, 0.5, 0.0722], ["N", 0.6667, 0.8333, 0.0722], ["N", 0.5, 0.0, 0.0722], ["N", 0.6667, 0.3333, 0.0722], ["N", 0.8333, 0.6667, 0.0722], ["N", 0.8333, 0.1667, 0.0722], ["Ga", 0.0, 0.5, 0.1158], ["Ga", 0.1667, 0.8333, 0.1158], ["Ga", 0.0, 0.0, 0.1158], ["Ga", 0.1667, 0.3333, 0.1158], ["Ga", 0.3333, 0.6667, 0.1158], ["Ga", 0.3333, 0.1667, 0.1158], ["Ga", 0.5, 0.5, 0.1158], ["Ga", 0.6667, 0.8333, 0.1158], ["Ga", 0.5, 0.0, 0.1158], ["Ga", 0.6667, 0.3333, 0.1158], ["Ga", 0.8333, 0.6667, 0.1158], ["Ga", 0.8333, 0.1667, 0.1158], ["N", 0.1667, 0.6667, 0.1301], ["N", 0.3333, 1.0, 0.1301], ["N", 0.1667, 0.1667, 0.1301], ["N", 0.3333, 0.5, 0.1301], ["N", 0.5, 0.8333, 0.1301], ["N", 0.5, 0.3333, 0.1301], ["N", 0.6667, 0.6667, 0.1301], ["N", 0.8333, 1.0, 0.1301], ["N", 0.6667, 0.1667, 0.1301], ["N", 0.8333, 0.5, 0.1301], ["N", 0.0, 0.8333, 0.1301], ["N", 1.0, 0.3333, 0.1301], ["Ga", 0.1667, 0.6667, 0.1738], ["Ga", 0.3333, 1.0, 0.1738], ["Ga", 0.1667, 0.1667, 0.1738], ["Ga", 0.3333, 0.5, 0.1738], ["Ga", 0.5, 0.8333, 0.1738], ["Ga", 0.5, 0.3333, 0.1738], ["Ga", 0.6667, 0.6667, 0.1738], ["Ga", 0.8333, 1.0, 0.1738], ["Ga", 0.6667, 0.1667, 0.1738], ["Ga", 0.8333, 0.5, 0.1738], ["Ga", 0.0, 0.8333, 0.1738], ["Ga", 1.0, 0.3333, 0.1738], ["N", 0.0, 0.5, 0.1881], ["N", 0.1667, 0.8333, 0.1881], ["N", 0.0, 0.0, 0.1881], ["N", 0.1667, 0.3333, 0.1881], ["N", 0.3333, 0.6667, 0.1881], ["N", 0.3333, 0.1667, 0.1881], ["N", 0.5, 0.5, 0.1881], ["N", 0.6667, 0.8333, 0.1881], ["N", 0.5, 0.0, 0.1881], ["N", 0.6667, 0.3333, 0.1881], ["N", 0.8333, 0.6667, 0.1881], ["N", 0.8333, 0.1667, 0.1881], ["Ga", 0.0, 0.5, 0.2317], ["Ga", 0.1667, 0.8333, 0.2317], ["Ga", 0.0, 0.0, 0.2317], ["Ga", 0.1667, 0.3333, 0.2317], ["Ga", 0.3333, 0.6667, 0.2317], ["Ga", 0.3333, 0.1667, 0.2317], ["Ga", 0.5, 0.5, 0.2317], ["Ga", 0.6667, 0.8333, 0.2317], ["Ga", 0.5, 0.0, 0.2317], ["Ga", 0.6667, 0.3333, 0.2317], ["Ga", 0.8333, 0.6667, 0.2317], ["Ga", 0.8333, 0.1667, 0.2317], ["N", 0.1667, 0.6667, 0.246], ["N", 0.3333, 1.0, 0.246], ["N", 0.1667, 0.1667, 0.246], ["N", 0.3333, 0.5, 0.246], ["N", 0.5, 0.8333, 0.246], ["N", 0.5, 0.3333, 0.246], ["N", 0.6667, 0.6667, 0.246], ["N", 0.8333, 1.0, 0.246], ["N", 0.6667, 0.1667, 0.246], ["N", 0.8333, 0.5, 0.246], ["N", 0.0, 0.8333, 0.246], ["N", 1.0, 0.3333, 0.246], ["H", 0.3333, 1.0, 0.2687], ["H", 0.1667, 0.1667, 0.2687], ["H", 0.3333, 0.5, 0.2687], ["H", 0.5, 0.8333, 0.2687], ["H", 0.6667, 0.6667, 0.2687], ["H", 0.6667, 0.1667, 0.2687], ["H", 0.8333, 0.5, 0.2687], ["H", 0.0, 0.8333, 0.2687], ["H", 1.0, 0.3333, 0.2687], ["Hf", 0.1904, 0.8762, 0.8703], ["Hf", 0.6769, 0.0118, 0.6948], ["O", 0.5185, 0.5105, 0.9569], ["Hf", 0.0049, 0.8011, 0.6975], ["O", 0.2289, 0.6718, 0.7187], ["O", 0.2271, 0.6353, 0.7999], ["O", 0.9288, 0.6034, 0.7085], ["O", 0.8394, 0.8906, 0.8495], ["O", 0.0102, 0.4805, 0.6655], ["Hf", 0.7584, 0.7024, 0.8716], ["O", 0.7384, 0.0398, 0.8277], ["O", 0.3174, 0.4834, 0.7157], ["O", 0.8628, 0.8603, 0.9091], ["O", 0.3752, 0.2113, 0.6672], ["O", 0.4587, 0.7458, 0.822], ["O", 0.6648, 0.8418, 0.668], ["Hf", 0.9843, 0.7752, 0.9283], ["O", 0.8452, 0.1489, 0.6672], ["O", 0.5005, 0.5337, 0.6625], ["O", 0.254, 0.4017, 0.7705], ["B", 0.3216, 0.643, 0.8219], ["O", 0.0144, 0.2048, 0.8493], ["O", 0.1028, 0.6925, 0.8459], ["Hf", 0.6525, 0.465, 0.9332], ["Hf", 0.8755, 0.345, 0.9335], ["O", 0.4137, 0.6709, 0.7583], ["O", 0.0172, 0.387, 0.7866], ["O", 0.3649, 0.0141, 0.905], ["O", 0.6685, 0.1945, 0.8384], ["O", 0.7427, 0.2697, 0.8949], ["Hf", 0.6715, 0.4718, 0.8172], ["O", 0.6167, 0.5095, 0.7754], ["Hf", 0.3006, 0.1573, 0.9184], ["O", 0.1694, 0.8339, 0.6683], ["O", 0.6156, 0.7957, 0.8873], ["Hf", 0.6488, 0.6596, 0.6872], ["O", 0.6521, 0.8309, 0.956], ["O", 0.6295, 0.592, 0.9055], ["O", 0.5067, 0.8675, 0.7222], ["O", 0.5881, 0.7053, 0.7267], ["O", 0.0281, 0.601, 0.7636], ["Hf", 0.8636, 0.3977, 0.6993], ["O", 0.2508, 0.282, 0.8255], ["O", 0.8813, 0.1015, 0.8988], ["O", 0.3071, 0.1854, 0.9603], ["O", 0.0335, 0.3997, 0.721], ["Hf", 0.0033, 0.5551, 0.8085], ["O", 0.4292, 0.8001, 0.9045], ["B", 0.5528, 0.8763, 0.8885], ["O", 0.7891, 0.3983, 0.7952], ["Hf", 0.0043, 0.0306, 0.8753], ["O", 0.822, 0.6603, 0.9584], ["O", 0.4196, 0.0773, 0.7171], ["O", 0.5985, 0.4871, 0.7133], ["O", 0.1477, 0.8267, 0.9594], ["Hf", 0.5383, 0.1637, 0.8752], ["O", 0.8366, 0.9994, 0.7151], ["O", 0.2643, 0.5397, 0.8435], ["Hf", 0.3166, 0.1442, 0.8237], ["Hf", 0.32, 0.8381, 0.9358], ["Hf", 0.1859, 0.391, 0.8737], ["O", 0.5061, 0.2914, 0.9073], ["O", 0.7493, 0.1873, 0.7194], ["Hf", 0.1043, 0.256, 0.7955], ["O", 0.1924, 0.221, 0.8921], ["O", 0.7784, 0.5263, 0.8578], ["O", 0.146, 0.3175, 0.667], ["O", 0.8874, 0.7841, 0.7354], ["O", 0.8303, 0.7002, 0.6667], ["O", 0.6511, 0.116, 0.7871], ["O", 0.0952, 0.0791, 0.7232], ["O", 0.7491, 0.8526, 0.7812], ["O", 0.0132, 0.4745, 0.961], ["O", 0.0993, 0.0769, 0.7798], ["Hf", 0.8354, 0.2017, 0.8637], ["O", 0.7025, 0.3392, 0.9587], ["Hf", 0.5058, 0.2736, 0.6994], ["O", 0.1767, 0.8823, 0.7248], ["O", 0.3492, 0.0945, 0.7845], ["Hf", 0.3273, 0.8644, 0.6993], ["Hf", 0.0145, 0.1369, 0.6905], ["O", 0.6854, 0.3357, 0.6711], ["Hf", 0.4546, 0.4872, 0.7461], ["O", 0.5066, 0.2945, 0.84], ["B", 0.6744, 0.1105, 0.8162], ["Hf", 0.9121, 0.9741, 0.7555], ["Hf", 0.812, 0.2646, 0.7647], ["Hf", 0.6673, 0.8267, 0.8197], ["O", 0.9408, 0.41, 0.8451], ["O", 0.6032, 0.0097, 0.8801], ["O", 0.0231, 0.4006, 0.8974], ["Hf", 0.9613, 0.5522, 0.8769], ["O", 0.1228, 0.9721, 0.9061], ["O", 0.0133, 0.9892, 0.6666], ["O", 0.3225, 0.6888, 0.6659], ["O", 0.8607, 0.5307, 0.9177], ["O", 0.9586, 0.7472, 0.8808], ["O", 0.7631, 0.3948, 0.7386], ["B", 0.5011, 0.7531, 0.7364], ["Hf", 0.8377, 0.5911, 0.7558], ["O", 0.3842, 0.2804, 0.7347], ["O", 0.5065, 0.9905, 0.6693], ["Hf", 0.1886, 0.5478, 0.7565], ["O", 0.6439, 0.6375, 0.8333], ["O", 0.3326, 0.5014, 0.9039], ["Hf", 0.4879, 0.6516, 0.9237], ["O", 0.4605, 0.9846, 0.9607], ["O", 0.3505, 0.6831, 0.9564], ["O", 0.3722, 0.0181, 0.8491], ["O", 0.8777, 0.6451, 0.8007], ["O", 0.1407, 0.7323, 0.9067], ["Hf", 0.1978, 0.5121, 0.6885], ["O", 0.9774, 0.9812, 0.9594], ["Hf", 0.8258, 0.9827, 0.9368], ["O", 0.9118, 0.1471, 0.7689], ["O", 0.8417, 0.1661, 0.9575], ["O", 0.1337, 0.9999, 0.8472], ["Hf", 0.2636, 0.078, 0.7455]]}, "definitions": "The barrier for holes is the channel's valence edge less the insulator's, and that for electrons is the insulator's conduction edge less the channel's. By our own rule, the glass's valence edge passes over one filled level for every 20 anions, which in oxides usually puts it 0.2 to 0.7 eV under the highest, and with nitrogen can put it further. Its conduction edge passes over up to as many empty levels that are spread over fewer than ten atoms.", "run_times": ["r²SCAN and HSE06 on the channel's crystal (4 atoms): 11 s on 16 vCPUs (Intel Xeon).", "melt, quench and vibrations of the glass with PET-MAD, 6 runs (103 atoms): 1,745 to 2,161 s each on 4 vCPUs (AMD EPYC).", "r²SCAN relaxation of the glass in the DFT code, 6 runs (103 atoms): 133 to 695 s each on 16 vCPUs (AMD EPYC, Intel Xeon).", "levels of the glass in the DFT code, once with HSE06 and twice with dielectric-dependent PBE0, 6 runs (103 atoms): 471 to 980 s each on 16 vCPUs (AMD EPYC).", "melt and quench of the insulator on the channel with PET-MAD, 10 runs (286 atoms): 1,378 to 2,727 s each on 16 vCPUs (AMD EPYC, Intel Xeon).", "r²SCAN relaxation of the stack in the DFT code, 10 runs (376 atoms): 336 to 963 s each on 16 vCPUs (AMD EPYC, Intel Xeon)."]}